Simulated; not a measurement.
{"property": "formation energy and charge levels of a defect in a 2D semiconductor or insulator", "host": "monolayer MoS₂ (2H)", "formula": "MoS2", "defect": "Cu on a site of Mo", "symbol": "Cu_Mo", "series": ["Atoms on a site of Mo, in monolayer MoS₂, with what is put in changing", "Monolayers with Cu on the site of a cation, with the host changing"], "method": "Plane-wave PAW DFT in our DFT code, on a free-standing monolayer that repeats only in its plane, with no symmetry and no vibrations. r²SCAN+rVV10 made 107 rough relaxations in a cell of 48 sites at one k-point, from different sites, remade bonds, random moves and net spins, and from the lowest neutral shapes among 120 relaxations in the learned potential PET-MAD and in another. r²SCAN+rVV10 relaxed the lowest few at each charge in the main cell of 108 sites at Γ, and HSE06, which has no dispersion here, relaxed the lowest few of those, and each charge's shape at the next. r²SCAN+rVV10 also tried HSE06's lowest. rev-vdW-DF2 relaxed only r²SCAN+rVV10's lowest, or failing that HSE06's. Each of these three functionals has its own lattice, which is held. Forces were brought under 0.025 eV/Å. The charges from −2 to +2 were tried. The screened hybrid is a single point on HSE06's structure. It is r²SCAN with a share of exact exchange that follows the sheet's calculated screening, from 6% at short range to 100% at long range. Spin–orbit coupling is only in the values that name it, which are single points with any moment along the normal. Each listed charge's lowest state in the main cell was tested by our DFT code's search for lower electronic states. A charged cell is corrected to a lone defect by our own form of the dielectric-slab correction (after Komsa and others, Phys. Rev. X 4, 031044), with r²SCAN+rVV10's static polarisabilities and the far atoms' potentials.", "lab_check_and_known_error": "This kind missed its lab check for levels, sites and ionisation energies, and passed it for the type of doping. The levels were measured by tunnelling in Mo and W dichalcogenides on substrates, while these sheets are free, and are themselves uncertain by 0.1 to 0.35 eV. With spin–orbit shifts added, HSE06's one-electron levels missed 21 measured depths by 0.30 eV on average (14% of the gap, against a mark of 10%), mostly by being shallower, and ordered 87% of clearly different pairs rightly. Its charge transition levels missed 12 by 0.29 eV (15%), the screened hybrid's by 0.27 (14%), and both ordered only 55% rightly. HSE06 had the measured type of doping in 24 of 26 cases, and the site, shape or spin in 10 of 14, some of them measured on thicker crystals, and two hosts' ionisation energies missed by 3% on average. Before doubtful measurements were set aside those were 25 of 29, 10 of 15 and, for three hosts, 6%. No formation energy was checked against a measurement. In r²SCAN+rVV10, and mostly in Mo and W dichalcogenides, a cell about twice as large moved formation energies and levels by 0.02 eV on average (under 1% of the mean energy or gap), though a shallow carrier's can move by 0.2. In that functional VASP repeated 49 formation energies to 0.02 eV on average (0.7% of their mean size), and 99 levels to under 0.01 eV (0.3% of the gap). In 59 cases from across this kind, a search with three times the starts found an HSE06 state that was over 0.1 eV lower (4% of a typical gap) at 10 of 195 charges, by up to 0.85 eV, though at none in a Mo or W dichalcogenide.", "definitions": "A defect counts as named while its guests stay near their sites and no other atom leaves its own by most of a bond. Other defects of the same atoms, such as swaps, weren't searched in full. Charge transition levels are thermodynamic, between the lowest shapes and spins found at each charge, and include the weakly screened energy of charging a sheet in vacuum. Of the band gaps, only the screened hybrid's and G₀W₀'s have that energy too, so a level just beyond another method's edge (a negative depth) can be inside a free sheet's gap. The screened hybrid's depths can be a few tenths of an eV too large, as its gap is mostly wider than G₀W₀'s and lacks spin–orbit coupling. A substrate or a dielectric would narrow the gap, and make donors and acceptors shallower. A carrier spreads over the cell if its mean weight on the outer half of the atoms is over 60% of that on all. A charge that is only such a carrier isn't counted, and a method that doesn't hold a charge has no value for its levels. A defect that is positive at mid-gap acts as a donor, and one that is negative as an acceptor, while a neutral one may still be a deep trap. There two charges are given where a level lies within 0.1 eV, and a neutral defect's spread carrier counts as given up. The screening length is 2π times the in-plane polarisability. One-electron levels are Kohn–Sham eigenvalues above that method's valence band, aligned by the far atoms with no charge correction. They're among the ten bands on either side of the last filled one, less those that spread over the cell. Without spin or spin–orbit coupling each holds two electrons. HSE06's solid reservoirs have r²SCAN+rVV10's cells, which are scaled to its own minimum unless they hold layers, chains or molecules. In a limit that is rich in one of the host's elements, the monolayer sets the other's, and no further compound is considered. A method in which the monolayer is unstable against its elements has no such limits. Heights count from the bent sheet, and nearest atoms are in Å from the defect's middle, with z along the normal. Moments are Hirshfeld's. A small v is a vacancy.", "notes": ["Cu_Mo(+1) has another spin within 0.05 eV in HSE06, so its spin is undecided.", "Cu_Mo(-2) is counted, in r²SCAN+rVV10 and the runs that start from it, with a net spin of 3 μB.", "Cu_Mo(-2) has another spin within 0.05 eV in HSE06, so its spin is undecided.", "Cu_Mo(-2) has opposed moments in HSE06, which favours them, so it may be a broken-symmetry stand-in for the true spin state. Its largest moment is 0.5 μB there, and 0.5 in r²SCAN+rVV10.", "In HSE06 the level to the charge +2 lies well inside the valence band, and isn't listed."], "host_values": {"lattice_constants_Å": {"HSE06": [3.15], "r²SCAN+rVV10": [3.172], "rev-vdW-DF2": [3.17]}, "bonds_in_HSE06_Å": {"Mo–S": [2.39]}, "band_gap_eV": {"HSE06": 2.22, "screened hybrid": 2.75, "r²SCAN+rVV10": 1.77, "rev-vdW-DF2": 1.73, "r²SCAN+rVV10 with spin–orbit coupling": 1.73, "G₀W₀ from r²SCAN, on HSE06's structure": 2.49}, "valence_band_from_the_vacuum_eV": {"HSE06": -6.38, "screened hybrid": -6.66, "r²SCAN+rVV10": -6.16, "rev-vdW-DF2": -6.16, "r²SCAN+rVV10 with spin–orbit coupling": -6.12}, "static_screening_length_in_r²SCAN+rVV10_Å": 42.2, "formation_energy_eV_per_formula_unit": {"HSE06": -2.92, "r²SCAN+rVV10": -2.78, "rev-vdW-DF2": -2.68}}, "formation_energy_when_neutral_eV": {"from fcc Cu and bcc Mo": {"HSE06": 6.47, "r²SCAN+rVV10": 6.02, "rev-vdW-DF2": 6.11}, "on the two limits": "They are lower bounds, since a guest's own compounds with the host's elements may form first, which can raise them by several eV.", "Mo-rich, with Cu from fcc Cu": {"HSE06": 6.47, "r²SCAN+rVV10": 6.02, "rev-vdW-DF2": 6.11}, "S-rich, with Cu from fcc Cu": {"HSE06": 3.55, "r²SCAN+rVV10": 3.24, "rev-vdW-DF2": 3.44}}, "charge_with_the_Fermi_level_at_mid_gap": {"HSE06": "0", "screened hybrid": "0", "r²SCAN+rVV10": "0", "rev-vdW-DF2": "0"}, "charges_stable_within_the_gap": {"HSE06": [1, 0, -1], "screened hybrid": [1, 0, -1]}, "charge_transition_levels": [{"transition": "(+1/0)", "from_the_vacuum_eV": {"HSE06": -6.08, "screened hybrid": -6.06, "r²SCAN+rVV10": -5.99, "rev-vdW-DF2": -5.84, "r²SCAN+rVV10 with spin–orbit coupling": -5.99}, "above_the_valence_band_eV": {"HSE06": 0.3, "screened hybrid": 0.6, "r²SCAN+rVV10": 0.17, "rev-vdW-DF2": 0.32, "r²SCAN+rVV10 with spin–orbit coupling": 0.14}, "below_the_conduction_band_eV": {"HSE06": 1.93, "screened hybrid": 2.16, "r²SCAN+rVV10": 1.6, "rev-vdW-DF2": 1.4, "r²SCAN+rVV10 with spin–orbit coupling": 1.59}}, {"transition": "(0/-1)", "from_the_vacuum_eV": {"HSE06": -5.05, "screened hybrid": -5.02, "r²SCAN+rVV10": -5.06, "rev-vdW-DF2": -5.11, "r²SCAN+rVV10 with spin–orbit coupling": -5.06}, "above_the_valence_band_eV": {"HSE06": 1.33, "screened hybrid": 1.64, "r²SCAN+rVV10": 1.1, "rev-vdW-DF2": 1.05, "r²SCAN+rVV10 with spin–orbit coupling": 1.06}, "below_the_conduction_band_eV": {"HSE06": 0.89, "screened hybrid": 1.11, "r²SCAN+rVV10": 0.67, "rev-vdW-DF2": 0.68, "r²SCAN+rVV10 with spin–orbit coupling": 0.67}}, {"transition": "(-1/-2)", "caution": "Some of these results are doubtful; see the notes after them.", "from_the_vacuum_eV": {"HSE06": -3.92, "screened hybrid": -3.9, "r²SCAN+rVV10": -3.97, "rev-vdW-DF2": -4.09, "r²SCAN+rVV10 with spin–orbit coupling": -3.97}, "above_the_valence_band_eV": {"HSE06": 2.46, "screened hybrid": 2.76, "r²SCAN+rVV10": 2.19, "rev-vdW-DF2": 2.07, "r²SCAN+rVV10 with spin–orbit coupling": 2.16}, "below_the_conduction_band_eV": {"HSE06": -0.23, "screened hybrid": -0.01, "r²SCAN+rVV10": -0.43, "rev-vdW-DF2": -0.35, "r²SCAN+rVV10 with spin–orbit coupling": -0.43}, "notes_on_the_results": {"caution": ["At the charge -2, r²SCAN+rVV10 has another shape or spin than HSE06, and rev-vdW-DF2 starts from that."]}}], "agreement_of_the_methods": "HSE06, r²SCAN+rVV10 and rev-vdW-DF2 agree on the sign of the formation energy from the elements, and span 0.45 eV, or 7% of the largest. HSE06, screened hybrid, r²SCAN+rVV10 and rev-vdW-DF2 agree on its charge at mid-gap. From the vacuum, the 4 functionals' (+1/0) levels span 0.24 eV, or 11% of HSE06's gap. From the vacuum, the 4 functionals' (0/-1) levels span 0.09 eV, or 4% of HSE06's gap. From the vacuum, the 4 functionals' (-1/-2) levels span 0.19 eV, or 9% of HSE06's gap.", "states": [{"charge": 1, "method": "HSE06", "net_spin_μB": 2, "structure": "One Cu lies 0.20 Å along the normal and 0.36 Å sideways from a site of Mo, with 5 S at 2.31, 2.33, 2.38 (×2) and 2.45 Å and 4 Mo at 2.90, 2.93, 3.17 and 3.28 Å. From it, that site's other neighbours are 1 S at 3.04 Å.", "largest_moments_μB": ["Cu 0.38", "Mo 0.37", "Mo 0.32", "S 0.22", "S 0.19", "S 0.18", "S 0.18"], "Bader_charges_e": ["Cu +0.62"], "one_electron_levels_in_the_gap_eV": {"HSE06": ["0.21: up, filled, 63% on Mo, 35% on S", "0.98: up, empty, 54% on Mo, 40% on S, 6% on Cu", "1.07: up, empty, 59% on Mo, 36% on S, 5% on Cu", "1.10 (×2): down, empty, 55% on Mo, 38% on S, 7% on Cu", "1.42: down, empty, 56% on S, 22% on Cu, 21% on Mo", "1.46: down, empty, 51% on Mo, 40% on S, 10% on Cu"], "r²SCAN+rVV10 with spin–orbit coupling": ["0.20: filled", "0.55: empty", "0.60 (×2): empty", "0.69: empty", "0.79: empty", "0.88: empty", "1.61: empty"]}, "charge_correction_eV": 0.73, "nearest_atoms": ["Cu 0.00 0.00 -0.22", "S 0.07 2.15 -1.40", "S 1.61 -0.55 1.43", "S -1.68 -0.66 -1.65", "S 1.74 -0.60 -1.64", "S -1.57 -0.61 1.47", "S 0.06 2.36 1.70", "Mo -1.60 -2.42 -0.08", "Mo 1.69 -2.39 -0.08", "Mo -1.47 3.12 0.12", "Mo -3.15 0.31 -0.01", "Mo 3.26 0.36 -0.03", "Mo 1.65 3.13 0.09", "S 0.05 -3.29 -1.61", "S 0.05 -3.26 1.46"], "next_states_found": [{"higher_by_eV": {"HSE06": 0.0}, "net_spin_μB": 4, "structure": "One Cu lies 0.20 Å sideways from a site of Mo, with 6 S at 2.38 (×4) and 2.49 (×2) Å and 6 Mo at 3.02 (×2), 3.25 (×2) and 3.37 (×2) Å."}, {"higher_by_eV": {"HSE06": 0.05}, "net_spin_μB": 0, "structure": "One Cu lies 0.22 Å along the normal and 0.37 Å sideways from a site of Mo, with 5 S at 2.31, 2.33, 2.35 (×2) and 2.44 Å and 4 Mo at 2.89, 2.92, 3.16 and 3.31 Å. From it, that site's other neighbours are 1 S at 3.09 Å. Its moments are opposed (a broken-symmetry state), so this isn't a true gap between multiplets."}]}, {"charge": 0, "method": "HSE06", "net_spin_μB": 5, "structure": "One Cu lies on a site of Mo, with 6 S at 2.40 Å and 6 Mo at 3.21 Å.", "largest_moments_μB": ["Cu 0.60", "Mo 0.36", "Mo 0.36", "Mo 0.36", "Mo 0.36", "Mo 0.36", "Mo 0.36"], "Bader_charges_e": ["Cu +0.66"], "one_electron_levels_in_the_gap_eV": {"HSE06": ["0.28 (×2): up, filled, 61% on Mo, 35% on S", "0.35: up, filled, 64% on Mo, 32% on S", "2.07: up, empty, 79% on Mo, 21% on S", "1.52 (×4): down, empty, 55% on S, 32% on Mo, 13% on Cu", "1.69: down, empty, 66% on Mo, 29% on S, 5% on Cu"], "r²SCAN+rVV10 with spin–orbit coupling": ["0.24: filled", "0.32: filled", "0.35: filled", "0.88: empty", "0.92: empty", "1.00: empty", "1.05: empty", "1.12: empty", "1.61: empty"]}, "nearest_atoms": ["Cu 0.00 0.00 0.00", "S 1.60 -0.93 1.53", "S 1.60 -0.93 -1.53", "S -1.61 -0.93 -1.53", "S -0.01 1.85 -1.52", "S -1.61 -0.93 1.53", "S -0.01 1.85 1.53", "Mo 3.20 -0.01 0.00", "Mo 1.59 2.79 0.00", "Mo 1.61 -2.77 0.00", "Mo -1.60 2.79 0.00", "Mo -3.21 -0.01 0.00", "Mo -1.62 -2.77 0.00"], "next_states_found": [{"higher_by_eV": {"HSE06": 0.06}, "net_spin_μB": 3, "structure": "One Cu lies 0.18 Å along the normal and 0.34 Å sideways from a site of Mo, with 5 S at 2.30, 2.32, 2.36 (×2) and 2.51 Å and 4 Mo at 2.93, 2.95, 3.13 and 3.26 Å. From it, that site's other neighbours are 1 S at 3.03 Å."}, {"higher_by_eV": {"HSE06": 0.11}, "net_spin_μB": 1, "structure": "One Cu lies 0.19 Å along the normal and 0.41 Å sideways from a site of Mo, with 5 S at 2.31 (×2), 2.35 (×2) and 2.46 Å and 4 Mo at 2.88 (×2), 3.25 and 3.27 Å. From it, that site's other neighbours are 1 S at 3.05 Å. Its moments are opposed (a broken-symmetry state), so this isn't a true gap between multiplets."}]}, {"charge": -1, "method": "HSE06", "net_spin_μB": 4, "structure": "One Cu lies 0.16 Å along the normal and 0.36 Å sideways from a site of Mo, with 5 S at 2.30 (×2), 2.34 (×2) and 2.54 Å and 4 Mo at 2.91 (×2) and 3.23 (×2) Å. From it, that site's other neighbours are 1 S at 2.99 Å.", "largest_moments_μB": ["Cu 0.55", "Mo 0.44", "Mo 0.44", "Mo 0.35", "Mo 0.35", "Mo 0.30", "Mo 0.30"], "Bader_charges_e": ["Cu +0.67"], "one_electron_levels_in_the_gap_eV": {"HSE06": ["0.23 (×2): up, filled, 80% on S, 11% on Mo, 10% on Cu", "0.46: up, filled, 55% on Mo, 41% on S", "0.60: up, filled, 52% on Mo, 41% on S, 6% on Cu", "0.68: up, filled, 60% on Mo, 36% on S", "0.53: down, filled, 85% on S, 9% on Mo, 7% on Cu", "1.68 (×2): down, empty, 56% on Mo, 37% on S, 6% on Cu", "1.93: down, empty, 67% on Mo, 29% on S", "2.17: down, empty, 59% on S, 33% on Cu, 8% on Mo"], "r²SCAN+rVV10 with spin–orbit coupling": ["0.28: filled", "0.35: filled", "0.50 (×2): filled", "0.63: filled", "0.67: filled", "1.14: empty", "1.25: empty", "1.36: empty", "1.39: empty"]}, "charge_correction_eV": 0.79, "nearest_atoms": ["Cu 0.00 0.00 0.17", "S -0.31 1.75 1.63", "S 1.36 -1.15 1.63", "S -0.31 1.64 -1.46", "S 1.27 -1.09 -1.46", "S -1.91 -1.10 1.44", "S -2.04 -1.18 -1.67", "Mo 1.28 2.61 0.05", "Mo 2.90 -0.20 0.06", "Mo -1.95 -2.93 -0.06", "Mo -3.51 -0.23 -0.07", "Mo -1.89 2.61 0.02", "Mo 1.32 -2.95 0.02", "S 2.85 1.65 1.59", "S 2.83 1.63 -1.49"], "next_states_found": [{"higher_by_eV": {"HSE06": 0.06}, "net_spin_μB": 2, "structure": "One Cu lies 0.15 Å along the normal and 0.40 Å sideways from a site of Mo, with 5 S at 2.31 (×2), 2.33 (×2) and 2.57 Å and 4 Mo at 2.88 (×2), 3.22 and 3.26 Å. From it, that site's other neighbours are 1 S at 3.01 Å. Its moments are opposed (a broken-symmetry state), so this isn't a true gap between multiplets."}, {"higher_by_eV": {"HSE06": 0.36}, "net_spin_μB": 0, "structure": "One Cu lies 0.44 Å along the normal and 0.39 Å sideways from a site of Mo, with 4 S at 2.29 (×3) and 2.39 Å and 4 Mo at 2.90 (×2) and 3.22 (×2) Å. From it, that site's other neighbours are 2 S at 3.00 Å."}]}, {"charge": -2, "method": "HSE06", "net_spin_μB": 1, "structure": "One Cu lies 0.10 Å along the normal and 0.46 Å sideways from a site of Mo, with 5 S at 2.30 (×4) and 2.67 Å and 4 Mo at 2.85 (×2) and 3.26 (×2) Å. From it, that site's other neighbours are 1 S at 2.97 Å.", "largest_moments_μB": ["Mo -0.49", "Cu 0.47", "Mo -0.46", "Mo 0.28", "Mo 0.27", "Mo 0.21", "S 0.17"], "Bader_charges_e": ["Cu +0.69"], "one_electron_levels_in_the_gap_eV": {"HSE06": ["0.50: up, filled, 78% on S, 16% on Cu, 7% on Mo", "0.59: up, filled, 87% on S, 9% on Mo", "0.82: up, filled, 53% on Mo, 39% on S, 8% on Cu", "0.96: up, filled, 64% on Mo, 34% on S", "1.88: up, empty, 60% on Mo, 38% on S", "0.49: down, filled, 87% on S, 7% on Mo, 6% on Cu", "0.86: down, filled, 58% on Mo, 38% on S", "0.94: down, filled, 58% on Mo, 38% on S", "1.86: down, empty, 58% on Mo, 33% on S, 9% on Cu"], "r²SCAN+rVV10 with spin–orbit coupling": ["0.45: filled", "0.62: filled", "0.65: filled", "0.78: filled", "0.86: filled", "0.94: filled", "1.01: filled", "1.38: empty", "1.43: empty", "1.59: empty"]}, "charge_correction_eV": 3.1, "nearest_atoms": ["Cu 0.00 0.00 0.11", "S 1.28 -1.20 1.60", "S -0.39 1.71 1.60", "S -0.39 1.63 -1.48", "S 1.22 -1.15 -1.48", "S -2.00 -1.16 1.45", "S -2.09 -1.21 -1.62", "Mo 1.19 2.59 0.04", "Mo 2.83 -0.27 0.04", "Mo -3.59 -0.28 -0.05", "Mo -2.03 -2.99 -0.05", "Mo 1.23 -3.02 0.02", "Mo -1.99 2.57 0.02", "S 2.75 1.59 1.57", "S 2.74 1.58 -1.49"], "next_states_found": [{"higher_by_eV": {"HSE06": 0.01}, "net_spin_μB": 3, "structure": "One Cu lies 0.14 Å along the normal and 0.43 Å sideways from a site of Mo, with 5 S at 2.30 (×2), 2.32 (×2) and 2.57 Å and 4 Mo at 2.86, 2.88, 3.22 and 3.30 Å. From it, that site's other neighbours are 1 S at 3.00 Å."}, {"higher_by_eV": {"HSE06": 0.22}, "net_spin_μB": 3, "structure": "One Cu lies 0.54 Å along the normal and 0.25 Å sideways from a site of Mo, with 4 S at 2.27 (×3) and 2.43 Å and 4 Mo at 3.01, 3.03, 3.25 and 3.27 Å. From it, that site's other neighbours are 2 S at 3.01 Å."}]}], "lowest_neutral_shapes_of_the_search": [{"method": "r²SCAN+rVV10, roughly, in the small cell", "above_the_lowest_eV": 0.0, "net_spin_μB": 3, "structure": "One Cu lies 0.23 Å along the normal and 0.35 Å sideways from a site of Mo, with 5 S at 2.29, 2.31, 2.36, 2.38 and 2.44 Å and 4 Mo at 2.93, 2.95, 3.18 and 3.27 Å. From it, that site's other neighbours are 1 S at 3.09 Å."}, {"method": "r²SCAN+rVV10, roughly, in the small cell", "above_the_lowest_eV": 0.0, "net_spin_μB": 5, "structure": "One Cu lies on a site of Mo, with 6 S at 2.40 (×4) and 2.41 (×2) Å and 6 Mo at 3.20 (×2), 3.23 (×3) and 3.24 Å."}, {"method": "r²SCAN+rVV10, roughly, in the small cell", "above_the_lowest_eV": 0.12, "net_spin_μB": 1, "structure": "One Cu lies 0.53 Å along the normal and 0.36 Å sideways from a site of Mo, with 4 S at 2.26 (×3) and 2.35 Å and 4 Mo at 2.92 (×2), 3.25 and 3.27 Å. From it, that site's other neighbours are 2 S at 3.10 and 3.12 Å."}], "run_times": ["r²SCAN+rVV10 single point in our DFT code (48 atoms): 16 s on 4 vCPUs (AMD EPYC).", "r²SCAN+rVV10 rough relaxations of the search, up to eight in turn, in our DFT code, 25 runs (48 atoms): 54 to 1,501 s each on 4 vCPUs (AMD EPYC, Intel Xeon).", "relaxations with a learned potential, and not DFT (48 atoms): 4 s on one shared H100.", "relaxations with the learned potential PET-MAD, and not DFT (48 atoms): 127 s on 16 vCPUs (AMD EPYC).", "r²SCAN+rVV10 single point in our DFT code, 7 runs (108 atoms): 25 to 78 s each on 16 vCPUs (AMD EPYC).", "r²SCAN+rVV10 relaxation in our DFT code, 19 runs (108 atoms): 60 to 171 s each on 16 vCPUs (AMD EPYC, Intel Xeon).", "HSE06 single point in our DFT code (108 atoms): 13 s on one H200.", "HSE06 relaxation in our DFT code, 24 runs (108 atoms): 13 to 57 s each on one H200.", "HSE06 search for a lower electronic state in our DFT code, 5 runs (108 atoms): 28 to 40 s each on one H200.", "HSE06 search for a lower electronic state in our DFT code, 3 runs (108 atoms): 430 to 860 s each on 32 vCPUs (AMD EPYC, Intel Xeon).", "r²SCAN+rVV10 search for a lower electronic state in our DFT code, 9 runs (108 atoms): 140 to 1,142 s each on 16 vCPUs (AMD EPYC, Intel Xeon).", "screened hybrid single point in our DFT code (108 atoms): 22 s on one H200.", "screened hybrid single point with a search for a lower electronic state in our DFT code, 5 runs (108 atoms): 61 to 78 s each on one H200.", "rev-vdW-DF2 single point in our DFT code (108 atoms): 21 s on 16 vCPUs (AMD EPYC).", "rev-vdW-DF2 relaxation with a search for a lower electronic state in our DFT code, 5 runs (108 atoms): 126 to 232 s each on 16 vCPUs (AMD EPYC).", "r²SCAN+rVV10 spin–orbit single point in our DFT code (108 atoms): 10 s on one H200.", "r²SCAN+rVV10 spin–orbit single point with a search for a lower electronic state in our DFT code, 5 runs (108 atoms): 24 to 33 s each on one H200."]}